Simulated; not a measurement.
{"formula": "V4FeGaC2", "space_group": "P-6m2", "property": "magnetocrystalline anisotropy and orbital moments", "method": {"name": "r²SCAN with spin–orbit coupling, in the projected form, by second variation, summed by tetrahedra", "program": "dft", "known_error": "On 20 ferromagnetic metals in our tests, given their measured structures and orders, it had the measured easy direction for 16 and the anisotropy constant within a factor of two for 10, but another order can reverse its sign. r²SCAN has no unique form for spins that can tilt. On 60 random magnets with small cells, in the DFT code but with smearing, older PAW data and coarser k-meshes, the spin–orbit part in its multicollinear form, which we trust less, differed from the projected form's by a median of 21%, and had the other sign for 6. In the projected form, second variation came within 10% of self-consistent runs for 56 of the 58 of those that had both."}, "notes": ["The anisotropy is for 0 K, and includes the dipolar energy. We haven't tested the orbital moments against measurements.", "An element's sites are numbered as they come in the structure.", "The remaining notes are on the crystal's structure and ground state.", "r²SCAN puts the magnetic metals Cr, Fe and Co too low in energy beside many of their compounds, so one that has been made can seem unstable, most of all where that element is among its competing phases.", "r²SCAN can give a metal moments that are too large, or that the real one lacks, and can choose the wrong order."], "caution": "The crystal's structure or ground state is in some doubt; see the notes after the results.", "values": {"anisotropy_constant_MJ_per_m3": -1.22, "anisotropy_energy_meV_per_magnetic_atom": -0.7, "easy_plane_at_right_angles_to": "c", "direction_is_clear_of_the_k_point_error": true, "spin_magnetisation_T": 0.18, "orbital_moments_μB": {"spins along c": {"V1": 0.001, "V2": 0.002, "Fe": 0.04}, "spins along a": {"V1": -0.004, "V2": -0.011, "Fe": 0.071}}}, "structure": {"cell": {"a": 2.885, "c": 12.764}, "sites": [["V", "2g", 0, 0, 0.3355], ["V", "2h", "1/3", "2/3", 0.1588], ["Fe", "1a", 0, 0, 0], ["Ga", "1d", "1/3", "2/3", 0.5], ["C", "2i", "2/3", "1/3", 0.2476]], "relaxed_in": "r²SCAN", "starting_structure": "a calculated one from the Open Quantum Materials Database"}, "ground_state": {"method": "r²SCAN", "program": "dft", "energy_above_hull_meV_per_atom": 86, "magnetic_order": "ferrimagnetic", "kind_of_order_is_decided_in_this_method": false}, "notes_on_the_results": {"notes": ["Spin–orbit coupling is added to the collinear state by second variation. In r²SCAN the spin moments within atomic spheres are V1 −0.09, V2 −0.39, Fe 2.79, C 0.04 μB. The magnetic atoms are taken to be those of Fe.", "The spins lie in the plane at right angles to c. Along c they cost 0.70 meV per magnetic atom more, so K = −1.22 MJ/m³, to within about 0.05 from the k-points and how they are summed.", "In meV per magnetic atom, the energy along a less that along c is made of −0.62 from spin–orbit coupling in second variation with smearing, +0.05 from removing the smearing and −0.13 from the dipolar fields between the atoms (without a sample's shape). Half the change in each element's spin–orbit energy is V −0.06, Fe −0.55, Ga +0.00, C +0.00. That splits what two elements cause together equally between them, and would add up to the first part if second order were exact.", "Orbital moments are means over a site's atoms, projected on orthogonalised (Löwdin) atomic orbitals, in second variation, and positive where parallel to the atom's spin.", "The anisotropy field 2|K|/M would be 16.8 T, but no field, magnetic hardness or energy product is given as a value where μ₀M is under 0.2 T.", "The dipolar part is summed over the spin density of the run without spin–orbit coupling. It leaves out each atom's field on itself, taking an atom to be all the points that lie nearest to it. With touching spheres as the atoms, it would be −0.12 meV per magnetic atom, in place of −0.13.", "In its projected form, r²SCAN sees the spin density only along the direction that is being tested, so a tilt of the spins away from that direction has no exchange field.", "The finest k-mesh has 4,056 points. The directions' energies are summed on it by tetrahedra, which have no smearing but converge more slowly with the k-mesh. The density, the spin and orbital moments and the elements' shares have a Gaussian smearing of 0.1 eV. The PAW data and the cutoff, of 561 eV, are the defaults of the DFT code.", "The remaining notes are on the crystal's structure and ground state.", "The magnetic order is undecided, since the lowest states are too close to rank with confidence."]}, "run_times": {"this_property": ["r²SCAN single point (8 atoms, 507 k-points, spin-polarised): 28 s on 4 vCPUs (Intel Xeon).", "NumPy and SciPy, dipolar sum over the spin density: 5 s on 4 vCPUs (Intel Xeon).", "r²SCAN single point with force-theorem magnetic anisotropy, continued from the converged state (8 atoms, 507 k-points, 4,056-point k-mesh for the non-self-consistent bands, spin-polarised): 4.0 min on 4 vCPUs (Intel Xeon).", "Together these used 18 vCPU-minutes."]}}